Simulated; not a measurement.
{"formula": "Sc2ZrAl", "space_group": "I-4m2", "property": "Bader charges", "method": {"name": "r²SCAN, with Bader's analysis of the density", "program": "our DFT code", "known_error": "In our tests on over 100 crystals, our DFT code's and VASP's mean charges of an element differed by 0.01 e in the median, and by about 0.3 e at most, in perchlorates, where our DFT code's match a calculation with all the electrons."}, "notes": ["Sites are numbered by element in the order of the structure's list, and are given only where an element's atoms differ by 0.05 e or more.", "A Bader charge is not an oxidation state: in a salt it's usually smaller, and in an alloy it also counts how the atoms share the space.", "Our own script averages the atoms' charges, and gives any maximum of the density on a bond between two like atoms of a non-metal or metalloid to those atoms.", "Electrons between the atoms, as in an electride, count as an atom's unless the density has a maximum there.", "The remaining notes are on the crystal's structure and ground state.", "r²SCAN can give a metal moments that are too large, or that the real one lacks, and can choose the wrong order."], "caution": "The crystal's structure or ground state is in some doubt; see the notes after the results.", "structure": {"cell": {"a": 4.328, "c": 9.206}, "sites": [["Sc", "2a", 0, 0, 0], ["Sc", "2c", 0, 0.5, 0.25], ["Zr", "2b", 0, 0, 0.5], ["Al", "2d", 0, 0.5, 0.75]], "relaxed_in": "r²SCAN", "starting_structure": "a calculated one from the Alexandria database"}, "values": {"mean_charges_e": {"Sc": 0.96, "Zr": -0.22, "Al": -1.7}, "charges_of_unlike_sites_e": {"Sc1": 1.07, "Sc2": 0.86}, "mean_basin_volumes_Å3": {"Sc": 15.0, "Zr": 25.9, "Al": 30.2}}, "ground_state": {"method": "r²SCAN", "program": "our DFT code", "energy_above_hull_meV_per_atom": 66, "magnetic_order": "antiferromagnetic"}, "notes_on_the_results": {"notes": ["The remaining notes are on the crystal's structure and ground state.", "In its magnetic order, a distortion strains the crystal by up to 0.5% and shifts atoms by up to 0.01 Å, which is averaged out in the structure that is given."]}, "run_times": {"this_property": ["Our DFT code, r²SCAN single point with Bader charges (8 atoms, 1,600 k-points, spin-polarised): 4.6 min on 16 vCPUs (Intel Xeon)."]}}